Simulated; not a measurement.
{"formula": "Ca2Ir3O8", "space_group": "R-3m", "property": "magnetic ground state among collinear orders", "method": {"name": "r²SCAN", "program": "dft", "known_error": "On oxides and halides that come out as metals without a U in our tests, it told rightly whether a magnet has a net moment or is an antiferromagnet in 25 of 44, and gave moments to 32 of 38 that have no magnetic order. Its competing phases and elements may have used one too. Put on one zero, their energies agreed within 0.13 meV per atom in nine of ten, but about one magnetic run in fifty ended in another state."}, "notes": ["The moments are spins alone, and a site's is that within a sphere whose radius is about 0.4 of its atom's shortest bond.", "A label such as O1 counts that element's sites, in the structure's order.", "The values with spin–orbit coupling rest on a further run, with no atom moved and the spins started along c. All the others leave it out.", "Without a U, r²SCAN can turn an insulating oxide or halide with moments into a metal.", "r²SCAN can give a metal moments that are too large, or that the real one lacks, and can choose the wrong order."], "caution": "Some of these results are doubtful; see the notes after them.", "structure": {"cell": {"a": 6.268, "c": 14.942}, "sites": [["Ca", "6c", 0, 0, 0.354], ["Ir", "9d", 0.5, 0, 0.5], ["O", "6c", 0, 0, 0.1054], ["O", "18h", 0.1488, 0.8512, 0.235]], "relaxed_in": "r²SCAN", "starting_structure": "a calculated one, made by putting other elements into a structure from the Materials Project or the Crystallography Open Database and relaxing it with the learned potential PET-OMat"}, "values": {"magnetic_order": "ferromagnetic", "kind_of_order_is_decided_in_this_method": false, "net_moment_μB_per_formula_unit": 0.99, "magnetisation_T": 0.068, "site_moments_μB": {"Ir": 0.14, "O1": 0.13}, "spin_polarisation_at_fermi_level_percent": -71, "with_spin_orbit": {"net_spin_moment_μB_per_formula_unit": 0.67}, "without_it_on_the_same_k_points": {"net_spin_moment_μB_per_formula_unit": 1.0}, "list_of_orders": [{"order": "parallel spins", "energy_meV_per_magnetic_atom": 0}, {"order": "spins opposed in 2/3 of the Ir–Ir pairs at 3.13 Å and 1/3 at 5.30 Å", "energy_meV_per_magnetic_atom": 10.8}, {"order": "spins opposed in 2/3 of the Ir–Ir pairs at 3.13 Å and 2/3 at 5.30 Å", "energy_meV_per_magnetic_atom": 11.8}, {"order": "no moments", "energy_meV_per_magnetic_atom": 16.8}]}, "ground_state": {"method": "r²SCAN", "program": "dft", "energy_above_hull_meV_per_atom": 56}, "notes_on_the_results": {"notes": ["By their coarse meshes of k-points, the list's energies can be several meV off.", "The polarisation is averaged over about 0.1 eV, and is negative since it favours the minority spin.", "The magnetic order is undecided, since a rougher run with opposed spins, which are slight within the atomic spheres, ended near or below parallel spins and wasn't followed up. The values are for the lowest of the other states.", "No state is clearly lower than this one, of those found from seven collinear starts. The list's distances and energies, per Ir, are from rougher runs with fewer k-points, on the structure relaxed from parallel spins. With the two compared states relaxed and with the full k-points, the best other state lies 8.6 meV per Ir higher. One rougher run, whose opposed spins are slight within the atomic spheres, ended 0.3 meV per Ir above parallel spins, and isn't counted among the other states. So their lead may be smaller.", "Spin–orbit coupling takes the ground state's density of states at the Fermi level from 0.23 to 0.43 per eV per atom."]}}